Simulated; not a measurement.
{"formula": "KTlSnF6", "space_group": "P-31c", "property": "effective masses", "method": {"name": "r²SCAN without spin–orbit coupling or phonons, as the bare bands' conductivity masses, averaged over each edge's carriers at 300 K", "program": "The DFT code and BoltzTraP2 26.3.1", "known_error": "In our tests against HSE06 with spin–orbit coupling, r²SCAN's mean masses were 8% off for the electrons of 12 semiconductors and 13% off for the holes of nine, which were mostly too light."}, "notes": ["A carrier's mass is the harmonic mean over directions.", "The distance to the next band is the least at one k-point, among the states within 0.1 eV of the edge.", "Spin–orbit coupling on its heavy atoms can change the masses markedly.", "Coordinates of k are in the reciprocal axes of the conventional cell.", "The remaining notes are on the crystal's structure and ground state.", "Without spin–orbit coupling, the gap in r²SCAN of a halide of Tl or Pb is typically about 10% too narrow.", "With spin–orbit coupling a gap in r²SCAN is usually too narrow, so it needn't be nearer the real one than the gap without."], "structure": {"cell": {"a": 6.466, "c": 9.577}, "sites": [["K", "2c", "1/3", "2/3", 0.25], ["Tl", "2b", 0, 0, 0], ["Sn", "2d", "2/3", "1/3", 0.25], ["F", "12i", 0.0779, 0.414, 0.635]], "relaxed_in": "r²SCAN", "starting_structure": "a calculated one from the Alexandria database"}, "values": {"electron_mass_mₑ": 0.8, "electron_masses_by_direction_mₑ": {"in the ab plane": 1.0, "along c": 0.56}, "electron_density_of_states_mass_mₑ": 0.81, "effective_density_of_conduction_states_at_300_K_per_cm3": 1.8e+19, "conduction_bottom_at": "Γ", "distance_to_the_next_conduction_band_eV": 0.76, "hole_mass_mₑ": 2.2, "hole_masses_by_direction_mₑ": {"in the ab plane": 2.0, "along c": 2.5}, "hole_density_of_states_mass_mₑ": 3.2, "effective_density_of_valence_states_at_300_K_per_cm3": 1.4e+20, "valence_top_at": "near k = (0.66, −0.33, 0.45)", "distance_to_the_next_valence_band_eV": 0.14}, "ground_state": {"method": "r²SCAN", "program": "dft", "energy_above_hull_meV_per_atom": 31, "magnetic_order": "none"}, "run_times": {"this_property": ["r²SCAN single point with band energies, 2 runs (18 atoms, 24 k-points): 8 s (bands at 1 k-point) and 16 s (bands at 32 k-points) on 4 vCPUs (AMD EPYC).", "r²SCAN single point with band energies, 4 runs (18 atoms, 24 k-points): from 10 s (bands at 86 k-points) to 21 s (bands at 320 k-points) on 16 vCPUs (AMD EPYC), summing to 69 s.", "BoltzTraP2, band interpolation and Boltzmann transport (18 atoms, 3 bands, 287 irreducible k-points): 3 s on 4 vCPUs (AMD EPYC).", "Together these used 20 vCPU-minutes."]}}